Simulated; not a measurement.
{"material": "amorphous As₃₉Si₂₉Te₃₂", "family": "infrared chalcogenide glasses", "design": {"base": "Te", "second": "Si", "second_percent": 29, "third": "As", "third_percent": 39, "fourth": null, "fourth_percent": 0}, "nominal_atomic_percent": {"As": 39.0, "Si": 29.0, "Te": 32.0}, "method": "One cell of this glass, which learned potentials quenched from the melt and DFT then relaxed. One cell's values scatter about the glass's. The melts were cooled under a load, which was chosen to bring six trial glasses near their measured densities. So fast a quench leaves more disorder than a real glass has, and the composition may really crystallise or unmix. VASP then calculated the cells in r²SCAN+rVV10 at one k-point, without spin. A cell counts as relaxed if no force is over 0.15 eV/Å. A learned potential proposes how the ions follow a strain or a field, and directions in which it slides are pinned. That can leave one cell's modulus a fifth too high. The moduli are Voigt's averages, an upper bound. Neighbours are counted within 0.4 Å of the sum of their covalent radii but not across four-membered rings, and their means are over the atoms. The mean bond length averages each kind of bond's median. The formation energy is from the elements' crystals and molecules, whose runs had their own cutoff and k-meshes, with no correction. The electrons' responses are plain r²SCAN's. The spectrum is of independent electrons on a finer mesh, with the empty bands raised by HSE06's shift. Tauc's line is fitted where α is 100,000 to 400,000 per cm. The index is at 1550 nm, from that spectrum alone. The index leaves out the defects' absorption, below the Tauc gap or under 0.25 eV in r²SCAN. A nearly gapless cell's index can be a fifth from the others'.", "check_against_measurements": {"summary": "Against measurements on chalcogenide films and glasses, this method's mean error, and its root-mean-square error in a change, were: density 3% low and 4% (32 cases, and 1 with no value); Young's modulus 14% low and 20% (32 cases); index 7% high and 11% (18 cases); dielectric constant κ 4% high and 24% (8 cases, and 2 with no value); Tauc gap 22% low and 29% (27 cases). Over amorphous materials of all sorts, they were 1% high and 2% for 50 bond lengths, and 1% high and 13% for 53 coordination numbers. Between like materials the Tauc gap did no better than predicting no change. There were too few cases to judge dielectric constant κ. No formation energy or thermal conductivity was compared.", "properties": {"density": {"bar": "met", "least_change_taken_as_resolved": "10%"}, "Young's modulus": {"bar": "missed, with an error in a change of 20%, against a bar of 13% and 44% for predicting no change", "least_change_taken_as_resolved": "22%"}, "refractive index": {"bar": "missed, with an error in a change of 11%, against a bar of 3.5% and 22% for predicting no change", "least_change_taken_as_resolved": "13%"}, "mean bond length": {"bar": "missed, with an error in a change of 2.7% among films, against a bar of 2% and 22% for predicting no change", "least_change_taken_as_resolved": "4%"}, "mean coordination number": {"bar": "missed, with an error in a change of 13% (15% among films), against a bar of 10% and 69% for predicting no change", "least_change_taken_as_resolved": "17%"}}, "failed": {"Tauc gap, between like materials": "an error in a change of 29%, against a bar of 9% and 24% for predicting no change"}}, "atoms_in_the_cell": {"As": 40, "Si": 30, "Te": 33}, "density_g_per_cm3": 4.34, "youngs_modulus_gpa": 22.94, "mean_coordination": 2.971, "mean_bond_length_angstrom": 2.482, "formation_energy_ev_per_atom": 0.042, "static_dielectric_constant": 11.573, "refractive_index": 3.302, "tauc_gap_ev": 1.099, "bulk_modulus_gpa": 17.174, "shear_modulus_gpa": 8.98, "electronic_dielectric_constant": 9.576, "hse06_gap_between_levels_at_gamma_ev": 0.937, "failures": [], "structure_from_the_learned_potential": {"cubic_cell_side_angstrom": 14.45, "positions_angstrom": {"As": [[5.623, 7.819, 13.167], [13.18, 11.965, 8.967], [7.739, 1.139, 0.907], [11.197, 0.046, 7.44], [3.236, 10.012, 11.891], [11.869, 1.782, 9.085], [9.776, 5.072, 10.158], [8.207, 6.95, 7.451], [10.189, 1.675, 12.169], [6.524, 3.857, 5.76], [9.931, 13.297, 9.21], [2.903, 4.832, 7.054], [1.585, 1.453, 0.242], [13.588, 2.62, 11.84], [10.355, 4.217, 6.338], [8.075, 2.25, 8.495], [7.233, 9.657, 5.058], [10.258, 9.109, 2.225], [6.696, 7.22, 11.041], [5.559, 6.398, 4.369], [7.581, 3.429, 1.919], [2.812, 11.61, 8.339], [12.507, 5.951, 1.536], [7.189, 7.379, 0.585], [3.446, 9.854, 4.816], [7.829, 1.98, 13.027], [13.015, 5.01, 12.025], [9.557, 5.006, 13.956], [13.66, 6.084, 5.409], [12.516, 12.076, 3.816], [2.229, 7.739, 4.889], [1.013, 8.156, 6.983], [11.504, 6.616, 9.269], [10.61, 8.849, 9.934], [12.794, 9.471, 8.922], [11.651, 7.557, 5.352], [10.81, 4.196, 1.521], [14.19, 10.17, 3.684], [13.853, 13.77, 12.276], [4.916, 8.348, 7.623]], "Si": [[0.605, 11.875, 7.442], [6.311, 10.052, 12.993], [6.977, 2.413, 4.011], [0.017, 10.095, 6.04], [8.973, 0.711, 6.91], [4.777, 7.058, 9.627], [13.765, 4.976, 3.291], [13.844, 5.0, 14.284], [8.966, 0.816, 10.225], [7.642, 7.311, 5.127], [8.185, 10.075, 2.924], [4.394, 3.145, 6.29], [10.154, 3.361, 8.535], [5.285, 0.831, 3.475], [10.495, 6.433, 7.113], [12.347, 9.473, 6.601], [3.15, 0.09, 5.964], [5.344, 8.801, 3.829], [10.768, 4.07, 12.111], [14.033, 2.68, 14.178], [12.705, 4.031, 6.133], [13.874, 12.668, 14.383], [9.155, 8.712, 0.123], [2.238, 11.764, 10.651], [14.386, 11.831, 11.003], [6.31, 9.277, 1.749], [2.769, 9.23, 8.157], [10.878, 11.45, 2.152], [3.991, 6.729, 6.083], [1.497, 0.423, 12.542]], "Te": [[1.527, 6.314, 0.104], [5.018, 11.023, 0.465], [13.683, 9.698, 12.17], [8.977, 6.137, 3.444], [5.508, 10.657, 10.692], [8.746, 9.43, 8.138], [1.741, 4.874, 2.466], [7.192, 14.262, 11.691], [4.478, 4.6, 9.213], [13.876, 3.194, 8.177], [6.869, 4.651, 11.611], [0.444, 14.085, 1.767], [10.796, 11.213, 5.706], [8.644, 12.526, 2.733], [4.101, 1.232, 7.986], [5.238, 0.338, 1.028], [3.52, 13.523, 11.94], [9.192, 1.293, 4.463], [0.679, 14.007, 6.078], [8.723, 10.672, 13.022], [5.022, 13.156, 4.875], [1.63, 2.453, 11.087], [0.588, 10.432, 0.078], [5.219, 4.456, 1.338], [13.316, 2.626, 4.122], [2.437, 7.94, 10.451], [3.085, 2.035, 4.209], [11.383, 12.605, 14.426], [2.043, 11.332, 3.064], [10.668, 7.246, 13.19], [4.713, 3.799, 13.158], [7.823, 13.023, 7.605], [11.88, 1.891, 0.75]]}}, "structure_relaxed_by_dft": {"cubic_cell_side_angstrom": 14.55, "positions_angstrom": {"As": [[5.668, 7.941, 13.229], [13.227, 12.013, 9.012], [7.976, 1.284, 1.019], [11.207, 0.048, 7.595], [3.313, 10.153, 11.947], [11.854, 1.833, 9.187], [9.795, 5.138, 10.212], [8.199, 6.979, 7.492], [10.273, 1.718, 12.299], [6.597, 3.838, 5.914], [10.021, 13.436, 9.469], [2.971, 4.893, 7.128], [1.671, 1.527, 0.114], [13.669, 2.626, 11.912], [10.365, 4.219, 6.387], [8.046, 2.266, 8.627], [7.326, 9.757, 5.073], [10.367, 9.153, 2.215], [6.77, 7.286, 11.119], [5.604, 6.487, 4.388], [7.631, 3.534, 2.051], [2.76, 11.615, 8.348], [12.448, 5.911, 1.523], [7.235, 7.443, 0.554], [3.46, 9.908, 4.825], [7.955, 2.107, 13.226], [13.048, 5.005, 12.07], [9.623, 5.023, 14.023], [13.614, 6.146, 5.426], [12.69, 12.12, 3.768], [2.28, 7.758, 4.92], [1.016, 8.152, 6.985], [11.567, 6.61, 9.261], [10.672, 8.846, 9.966], [12.875, 9.52, 8.964], [11.6, 7.619, 5.38], [10.843, 4.084, 1.499], [14.237, 10.108, 3.695], [13.984, 13.891, 12.33], [4.933, 8.428, 7.688]], "Si": [[0.549, 11.874, 7.461], [6.411, 10.155, 13.044], [7.026, 2.451, 4.125], [14.496, 10.068, 6.065], [8.958, 0.69, 7.079], [4.843, 7.117, 9.688], [13.737, 5.008, 3.307], [13.825, 5.01, 14.352], [9.002, 0.887, 10.384], [7.684, 7.382, 5.155], [8.291, 10.123, 2.925], [4.441, 3.178, 6.333], [10.131, 3.396, 8.607], [5.376, 0.848, 3.549], [10.488, 6.453, 7.139], [12.343, 9.518, 6.647], [3.146, 0.075, 6.032], [5.418, 8.878, 3.865], [10.794, 4.109, 12.149], [14.145, 2.696, 14.257], [12.721, 4.076, 6.189], [14.106, 12.786, 14.445], [9.233, 8.766, 0.121], [2.248, 11.85, 10.665], [14.492, 11.941, 11.034], [6.392, 9.337, 1.776], [2.748, 9.234, 8.207], [11.03, 11.487, 2.102], [4.071, 6.798, 6.146], [1.533, 0.463, 12.52]], "Te": [[1.39, 6.374, 0.127], [5.062, 11.038, 0.455], [13.844, 9.79, 12.195], [9.099, 6.329, 3.44], [5.584, 10.8, 10.741], [8.863, 9.457, 8.121], [1.584, 4.847, 2.434], [7.226, 14.487, 11.912], [4.54, 4.654, 9.279], [13.876, 3.174, 8.23], [6.869, 4.725, 11.76], [0.647, 14.242, 1.68], [10.951, 11.375, 5.685], [8.779, 12.564, 2.569], [4.057, 1.252, 8.051], [5.51, 0.329, 1.107], [3.551, 13.679, 11.832], [9.156, 1.171, 4.627], [0.683, 14.008, 6.08], [8.839, 10.721, 13.092], [5.018, 13.26, 4.906], [1.629, 2.566, 11.146], [0.741, 10.535, 14.531], [5.23, 4.486, 1.417], [13.494, 2.659, 4.235], [2.511, 8.018, 10.542], [3.164, 2.037, 4.299], [11.602, 12.621, 14.475], [1.986, 11.271, 3.053], [10.749, 7.277, 13.291], [4.68, 3.936, 13.317], [7.928, 13.054, 7.884], [12.046, 1.829, 0.802]]}}, "run_times": ["melt and quench on a learned NEP in LAMMPS, and an anneal on PET-MAD-S 1.6, 6 runs (97 to 103 atoms): 677 to 1,319 s each on 4 vCPUs (AMD EPYC, Intel Xeon).", "r²SCAN+rVV10 relaxation in VASP, 6 runs (97 to 103 atoms): 305 to 1,207 s each on 16 vCPUs (AMD EPYC, Intel Xeon).", "r²SCAN response to a field in VASP, 4 runs (97 to 103 atoms): 1,590 to 3,509 s each on 16 vCPUs (AMD EPYC, Intel Xeon).", "r²SCAN+rVV10 force constants in VASP, 4 runs (97 to 103 atoms): 639 to 977 s each on 16 vCPUs (AMD EPYC).", "r²SCAN+rVV10 elastic constants in VASP, 6 runs (97 to 103 atoms): 695 to 2,037 s each on 16 vCPUs (AMD EPYC).", "HSE06 levels in VASP, 4 runs (97 to 103 atoms): 140 to 299 s each on 16 vCPUs (AMD EPYC).", "r²SCAN optical spectrum in VASP, 4 runs (97 to 103 atoms): 377 to 883 s each on 16 vCPUs (AMD EPYC, Intel Xeon)."]}